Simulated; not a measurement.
{"series": "On NiF₂(110), one Ni atom takes one C₂H₅ after another", "what_changes": "their number", "about": "These values are gathered from the members' own records, and the series may have further members that aren't given here. A pair of members is compared in the methods that have both. The methods disagree on it if two put it in opposite orders, each by more than any stated margin, and it's otherwise too close to tell if one is within that margin. Signs are counted likewise. A percentage is null where the mean size is within the margin. Agreement between methods doesn't show that they're right.", "quantities": [{"quantity": "the energy to take up the last ligand from its acid, in eV", "methods_and_checks": ["A model of a step in thermal atomic layer etching. Materials and reagents are varied systematically, so this pair needn't be a known or workable etch. Each value is the energy of its equation's right side less the left, so a large positive one is a very unfavourable step. What isn't in square brackets is a gas. Each gas is the one written molecule, though some would condense or form dimers, as those of Al and Ga do strongly. Plane-wave PAW DFT, with no zero-point terms. Learned potentials proposed the structures, r²SCAN+rVV10 converged them, and any other method is a single point on those. RPBE has no dispersion term, so can put a state that dispersion binds, as it does a large adsorbed molecule, far too high. This sort missed our check against the temperatures at which chlorosilanes and TiCl₄ begin to etch fluoride powders, which tests only an order. Over 17 cases, the energy of an atom's whole removal from one flat face in r²SCAN+rVV10 put 28 of 38 like pairs (74%) in the measured order, where the mark was 75% and chance gives 50%. Those cases rest on seven slabs, and no other ligand or sort of surface was tested. With two or more ligands on the atom, one search alone can miss a far lower form. "], "members": [{"member": "1", "note": "[surface] + C₂H₆ → [Ni with 1 C₂H₅] + HF.", "r²SCAN+rVV10": 2.26, "HSE06-D3(BJ)": 2.49, "rev-vdW-DF2": 1.38, "RPBE": 1.96}, {"member": "2", "note": "[Ni with 1 C₂H₅] + C₂H₆ → [Ni with 2 C₂H₅] + HF. rev-vdW-DF2 is less sure here. Its own record lists a doubt.", "r²SCAN+rVV10": 2.47, "HSE06-D3(BJ)": 2.84, "rev-vdW-DF2": 1.66, "RPBE": 2.37}], "agreement": {"margin": 0.03, "all methods but RPBE": {"on_each_member's_sign": {"agree": 2, "disagree": 0}, "on_each_pair's_order": {"agree": 1, "disagree": 0}}, "all methods": {"on_each_member's_sign": {"agree": 2, "disagree": 0}, "on_each_pair's_order": {"agree": 1, "disagree": 0}}, "HSE06-D3(BJ) against r²SCAN+rVV10": {"on_each_member's_sign": {"agree": 2, "disagree": 0}, "on_each_pair's_order": {"agree": 1, "disagree": 0}, "mean_difference": 0.3, "mean_absolute_difference_as_percent_of_the_mean_size": 12.7, "mean_absolute_difference_in_changes_between_members_as_percent_of_their_mean_size": 66.7}, "rev-vdW-DF2 against r²SCAN+rVV10": {"on_each_member's_sign": {"agree": 2, "disagree": 0}, "on_each_pair's_order": {"agree": 1, "disagree": 0}, "mean_difference": -0.845, "mean_absolute_difference_as_percent_of_the_mean_size": 35.7, "mean_absolute_difference_in_changes_between_members_as_percent_of_their_mean_size": 33.3}, "RPBE against r²SCAN+rVV10": {"on_each_member's_sign": {"agree": 2, "disagree": 0}, "on_each_pair's_order": {"agree": 1, "disagree": 0}, "mean_difference": -0.2, "mean_absolute_difference_as_percent_of_the_mean_size": 8.5, "mean_absolute_difference_in_changes_between_members_as_percent_of_their_mean_size": 95.2}}}, {"quantity": "the energy for the atom to leave with its ligands, in eV", "methods_and_checks": ["A model of a step in thermal atomic layer etching. Materials and reagents are varied systematically, so this pair needn't be a known or workable etch. Each value is the energy of its equation's right side less the left, so a large positive one is a very unfavourable step. What isn't in square brackets is a gas. Each gas is the one written molecule, though some would condense or form dimers, as those of Al and Ga do strongly. Plane-wave PAW DFT, with no zero-point terms. Learned potentials proposed the structures, r²SCAN+rVV10 converged them, and any other method is a single point on those. RPBE has no dispersion term, so can put a state that dispersion binds, as it does a large adsorbed molecule, far too high. This sort missed our check against the temperatures at which chlorosilanes and TiCl₄ begin to etch fluoride powders, which tests only an order. Over 17 cases, the energy of an atom's whole removal from one flat face in r²SCAN+rVV10 put 28 of 38 like pairs (74%) in the measured order, where the mark was 75% and chance gives 50%. Those cases rest on seven slabs, and no other ligand or sort of surface was tested. With two or more ligands on the atom, one search alone can miss a far lower form. "], "members": [{"member": "1", "note": "[Ni with 1 C₂H₅] → [vacancy] + NiF(C₂H₅). In r²SCAN+rVV10 another spin of NiF(C₂H₅) lies within 0.3 eV, which the other methods didn't calculate and may prefer. The Ni ion's spin changes, on which methods differ much. In r²SCAN+rVV10 the vacancy can heal by 0.9 eV. HSE06-D3(BJ) is less sure here.", "r²SCAN+rVV10": 4.4, "HSE06-D3(BJ)": 4.02, "rev-vdW-DF2": 3.18, "RPBE": 1.55}, {"member": "2", "note": "[Ni with 2 C₂H₅] → [vacancy] + Ni(C₂H₅)₂. In r²SCAN+rVV10 the vacancy can heal by 0.9 eV. HSE06-D3(BJ) and rev-vdW-DF2 are less sure here. Its own record lists a doubt.", "r²SCAN+rVV10": 2.6, "HSE06-D3(BJ)": 1.9, "rev-vdW-DF2": 2.18, "RPBE": 0.01}], "agreement": {"margin": 0.03, "all methods but RPBE": {"on_each_member's_sign": {"agree": 2, "disagree": 0}, "on_each_pair's_order": {"agree": 1, "disagree": 0}}, "all methods": {"on_each_member's_sign": {"agree": 1, "disagree": 0, "too_close_to_tell": 1}, "on_each_pair's_order": {"agree": 1, "disagree": 0}}, "HSE06-D3(BJ) against r²SCAN+rVV10": {"on_each_member's_sign": {"agree": 2, "disagree": 0}, "on_each_pair's_order": {"agree": 1, "disagree": 0}, "mean_difference": -0.54, "mean_absolute_difference_as_percent_of_the_mean_size": 15.4, "mean_absolute_difference_in_changes_between_members_as_percent_of_their_mean_size": 17.8}, "rev-vdW-DF2 against r²SCAN+rVV10": {"on_each_member's_sign": {"agree": 2, "disagree": 0}, "on_each_pair's_order": {"agree": 1, "disagree": 0}, "mean_difference": -0.82, "mean_absolute_difference_as_percent_of_the_mean_size": 23.4, "mean_absolute_difference_in_changes_between_members_as_percent_of_their_mean_size": 44.4}, "RPBE against r²SCAN+rVV10": {"on_each_member's_sign": {"agree": 1, "disagree": 0, "too_close_to_tell": 1}, "on_each_pair's_order": {"agree": 1, "disagree": 0}, "mean_difference": -2.72, "mean_absolute_difference_as_percent_of_the_mean_size": 77.7, "mean_absolute_difference_in_changes_between_members_as_percent_of_their_mean_size": 14.4}}}, {"quantity": "the energy of the whole removal from this site, in eV", "methods_and_checks": ["A model of a step in thermal atomic layer etching. Materials and reagents are varied systematically, so this pair needn't be a known or workable etch. Each value is the energy of its equation's right side less the left, so a large positive one is a very unfavourable step. What isn't in square brackets is a gas. Each gas is the one written molecule, though some would condense or form dimers, as those of Al and Ga do strongly. Plane-wave PAW DFT, with no zero-point terms. Learned potentials proposed the structures, r²SCAN+rVV10 converged them, and any other method is a single point on those. RPBE has no dispersion term, so can put a state that dispersion binds, as it does a large adsorbed molecule, far too high. This sort missed our check against the temperatures at which chlorosilanes and TiCl₄ begin to etch fluoride powders, which tests only an order. Over 17 cases, the energy of an atom's whole removal from one flat face in r²SCAN+rVV10 put 28 of 38 like pairs (74%) in the measured order, where the mark was 75% and chance gives 50%. Those cases rest on seven slabs, and no other ligand or sort of surface was tested. With two or more ligands on the atom, one search alone can miss a far lower form. "], "members": [{"member": "1", "note": "[surface] + C₂H₆ → [vacancy] + NiF(C₂H₅) + HF. In r²SCAN+rVV10 another spin of NiF(C₂H₅) lies within 0.3 eV, which the other methods didn't calculate and may prefer. The Ni ion's spin changes, on which methods differ much. In r²SCAN+rVV10 the vacancy can heal by 0.9 eV. HSE06-D3(BJ) is less sure here.", "r²SCAN+rVV10": 6.66, "HSE06-D3(BJ)": 6.52, "rev-vdW-DF2": 4.56, "RPBE": 3.52, "ωB97M-V": 6.98}, {"member": "2", "note": "[surface] + 2 C₂H₆ → [vacancy] + Ni(C₂H₅)₂ + 2 HF. The Ni ion's spin changes, on which methods differ much. In r²SCAN+rVV10 the vacancy can heal by 0.9 eV. HSE06-D3(BJ) and rev-vdW-DF2 are less sure here. Its own record lists a doubt.", "r²SCAN+rVV10": 7.33, "HSE06-D3(BJ)": 7.23, "rev-vdW-DF2": 5.22, "RPBE": 4.35, "ωB97M-V": 7.79}], "agreement": {"margin": 0.03, "all methods but RPBE": {"on_each_member's_sign": {"agree": 2, "disagree": 0}, "on_each_pair's_order": {"agree": 1, "disagree": 0}}, "all methods": {"on_each_member's_sign": {"agree": 2, "disagree": 0}, "on_each_pair's_order": {"agree": 1, "disagree": 0}}, "HSE06-D3(BJ) against r²SCAN+rVV10": {"on_each_member's_sign": {"agree": 2, "disagree": 0}, "on_each_pair's_order": {"agree": 1, "disagree": 0}, "mean_difference": -0.12, "mean_absolute_difference_as_percent_of_the_mean_size": 1.7, "mean_absolute_difference_in_changes_between_members_as_percent_of_their_mean_size": 6.0}, "rev-vdW-DF2 against r²SCAN+rVV10": {"on_each_member's_sign": {"agree": 2, "disagree": 0}, "on_each_pair's_order": {"agree": 1, "disagree": 0}, "mean_difference": -2.11, "mean_absolute_difference_as_percent_of_the_mean_size": 30.1, "mean_absolute_difference_in_changes_between_members_as_percent_of_their_mean_size": 1.5}, "ωB97M-V against r²SCAN+rVV10": {"on_each_member's_sign": {"agree": 2, "disagree": 0}, "on_each_pair's_order": {"agree": 1, "disagree": 0}, "mean_difference": 0.39, "mean_absolute_difference_as_percent_of_the_mean_size": 5.6, "mean_absolute_difference_in_changes_between_members_as_percent_of_their_mean_size": 20.9}, "RPBE against r²SCAN+rVV10": {"on_each_member's_sign": {"agree": 2, "disagree": 0}, "on_each_pair's_order": {"agree": 1, "disagree": 0}, "mean_difference": -3.06, "mean_absolute_difference_as_percent_of_the_mean_size": 43.7, "mean_absolute_difference_in_changes_between_members_as_percent_of_their_mean_size": 23.9}}}, {"quantity": "the energy of the whole removal from the bulk crystal, in eV", "methods_and_checks": ["A model of a step in thermal atomic layer etching. Materials and reagents are varied systematically, so this pair needn't be a known or workable etch. Each value is the energy of its equation's right side less the left, so a large positive one is a very unfavourable step. What isn't in square brackets is a gas. Each gas is the one written molecule, though some would condense or form dimers, as those of Al and Ga do strongly. Plane-wave PAW DFT, with no zero-point terms. Learned potentials proposed the structures, r²SCAN+rVV10 converged them, and any other method is a single point on those. RPBE has no dispersion term, so can put a state that dispersion binds, as it does a large adsorbed molecule, far too high. This sort missed our check against the temperatures at which chlorosilanes and TiCl₄ begin to etch fluoride powders, which tests only an order. Over 17 cases, the energy of an atom's whole removal from one flat face in r²SCAN+rVV10 put 28 of 38 like pairs (74%) in the measured order, where the mark was 75% and chance gives 50%. Those cases rest on seven slabs, and no other ligand or sort of surface was tested. With two or more ligands on the atom, one search alone can miss a far lower form. "], "members": [{"member": "1", "note": "[Ni's share of the crystal] + C₂H₆ → NiF(C₂H₅) + HF. In r²SCAN+rVV10 another spin of NiF(C₂H₅) lies within 0.3 eV, which the other methods didn't calculate and may prefer. The Ni ion's spin changes, on which methods differ much.", "r²SCAN+rVV10": 4.69, "HSE06-D3(BJ)": 4.7, "rev-vdW-DF2": 3.04, "RPBE": 2.42, "ωB97M-V": 4.98}, {"member": "2", "note": "[Ni's share of the crystal] + 2 C₂H₆ → Ni(C₂H₅)₂ + 2 HF. The Ni ion's spin changes, on which methods differ much. Its own record lists a doubt.", "r²SCAN+rVV10": 5.37, "HSE06-D3(BJ)": 5.42, "rev-vdW-DF2": 3.7, "RPBE": 3.26, "ωB97M-V": 5.79}], "agreement": {"margin": 0.03, "all methods but RPBE": {"on_each_member's_sign": {"agree": 2, "disagree": 0}, "on_each_pair's_order": {"agree": 1, "disagree": 0}}, "all methods": {"on_each_member's_sign": {"agree": 2, "disagree": 0}, "on_each_pair's_order": {"agree": 1, "disagree": 0}}, "HSE06-D3(BJ) against r²SCAN+rVV10": {"on_each_member's_sign": {"agree": 2, "disagree": 0}, "on_each_pair's_order": {"agree": 1, "disagree": 0}, "mean_difference": 0.03, "mean_absolute_difference_as_percent_of_the_mean_size": 0.6, "mean_absolute_difference_in_changes_between_members_as_percent_of_their_mean_size": 5.9}, "rev-vdW-DF2 against r²SCAN+rVV10": {"on_each_member's_sign": {"agree": 2, "disagree": 0}, "on_each_pair's_order": {"agree": 1, "disagree": 0}, "mean_difference": -1.66, "mean_absolute_difference_as_percent_of_the_mean_size": 33.0, "mean_absolute_difference_in_changes_between_members_as_percent_of_their_mean_size": 2.9}, "ωB97M-V against r²SCAN+rVV10": {"on_each_member's_sign": {"agree": 2, "disagree": 0}, "on_each_pair's_order": {"agree": 1, "disagree": 0}, "mean_difference": 0.355, "mean_absolute_difference_as_percent_of_the_mean_size": 7.1, "mean_absolute_difference_in_changes_between_members_as_percent_of_their_mean_size": 19.1}, "RPBE against r²SCAN+rVV10": {"on_each_member's_sign": {"agree": 2, "disagree": 0}, "on_each_pair's_order": {"agree": 1, "disagree": 0}, "mean_difference": -2.19, "mean_absolute_difference_as_percent_of_the_mean_size": 43.5, "mean_absolute_difference_in_changes_between_members_as_percent_of_their_mean_size": 23.5}}}, {"quantity": "the energy to take up the last ligand from another reagent, in eV", "methods_and_checks": ["A model of a step in thermal atomic layer etching. Materials and reagents are varied systematically, so this pair needn't be a known or workable etch. Each value is the energy of its equation's right side less the left, so a large positive one is a very unfavourable step. What isn't in square brackets is a gas. Each gas is the one written molecule, though some would condense or form dimers, as those of Al and Ga do strongly. Plane-wave PAW DFT, with no zero-point terms. Learned potentials proposed the structures, r²SCAN+rVV10 converged them, and any other method is a single point on those. RPBE has no dispersion term, so can put a state that dispersion binds, as it does a large adsorbed molecule, far too high. This sort missed our check against the temperatures at which chlorosilanes and TiCl₄ begin to etch fluoride powders, which tests only an order. Over 17 cases, the energy of an atom's whole removal from one flat face in r²SCAN+rVV10 put 28 of 38 like pairs (74%) in the measured order, where the mark was 75% and chance gives 50%. Those cases rest on seven slabs, and no other ligand or sort of surface was tested. With two or more ligands on the atom, one search alone can miss a far lower form. "], "members": [{"member": "1", "note": "[surface] + Zn(C₂H₅)₂ → [Ni with 1 C₂H₅] + ZnF(C₂H₅).", "r²SCAN+rVV10": 0.94, "HSE06-D3(BJ)": 1.27, "rev-vdW-DF2": 0.12, "RPBE": 0.68}, {"member": "2", "note": "[Ni with 1 C₂H₅] + Zn(C₂H₅)₂ → [Ni with 2 C₂H₅] + ZnF(C₂H₅). rev-vdW-DF2 is less sure here. Its own record lists a doubt.", "r²SCAN+rVV10": 1.15, "HSE06-D3(BJ)": 1.62, "rev-vdW-DF2": 0.39, "RPBE": 1.09}], "agreement": {"margin": 0.03, "all methods but RPBE": {"on_each_member's_sign": {"agree": 2, "disagree": 0}, "on_each_pair's_order": {"agree": 1, "disagree": 0}}, "all methods": {"on_each_member's_sign": {"agree": 2, "disagree": 0}, "on_each_pair's_order": {"agree": 1, "disagree": 0}}, "HSE06-D3(BJ) against r²SCAN+rVV10": {"on_each_member's_sign": {"agree": 2, "disagree": 0}, "on_each_pair's_order": {"agree": 1, "disagree": 0}, "mean_difference": 0.4, "mean_absolute_difference_as_percent_of_the_mean_size": 38.3, "mean_absolute_difference_in_changes_between_members_as_percent_of_their_mean_size": 66.7}, "rev-vdW-DF2 against r²SCAN+rVV10": {"on_each_member's_sign": {"agree": 2, "disagree": 0}, "on_each_pair's_order": {"agree": 1, "disagree": 0}, "mean_difference": -0.79, "mean_absolute_difference_as_percent_of_the_mean_size": 75.6, "mean_absolute_difference_in_changes_between_members_as_percent_of_their_mean_size": 28.6}, "RPBE against r²SCAN+rVV10": {"on_each_member's_sign": {"agree": 2, "disagree": 0}, "on_each_pair's_order": {"agree": 1, "disagree": 0}, "mean_difference": -0.16, "mean_absolute_difference_as_percent_of_the_mean_size": 15.3, "mean_absolute_difference_in_changes_between_members_as_percent_of_their_mean_size": 95.2}}}, {"quantity": "the energy of the whole removal from this site by that reagent, in eV", "methods_and_checks": ["A model of a step in thermal atomic layer etching. Materials and reagents are varied systematically, so this pair needn't be a known or workable etch. Each value is the energy of its equation's right side less the left, so a large positive one is a very unfavourable step. What isn't in square brackets is a gas. Each gas is the one written molecule, though some would condense or form dimers, as those of Al and Ga do strongly. Plane-wave PAW DFT, with no zero-point terms. Learned potentials proposed the structures, r²SCAN+rVV10 converged them, and any other method is a single point on those. RPBE has no dispersion term, so can put a state that dispersion binds, as it does a large adsorbed molecule, far too high. This sort missed our check against the temperatures at which chlorosilanes and TiCl₄ begin to etch fluoride powders, which tests only an order. Over 17 cases, the energy of an atom's whole removal from one flat face in r²SCAN+rVV10 put 28 of 38 like pairs (74%) in the measured order, where the mark was 75% and chance gives 50%. Those cases rest on seven slabs, and no other ligand or sort of surface was tested. With two or more ligands on the atom, one search alone can miss a far lower form. "], "members": [{"member": "1", "note": "[surface] + Zn(C₂H₅)₂ → [vacancy] + NiF(C₂H₅) + ZnF(C₂H₅). In r²SCAN+rVV10 another spin of NiF(C₂H₅) lies within 0.3 eV, which the other methods didn't calculate and may prefer. The Ni ion's spin changes, on which methods differ much. In r²SCAN+rVV10 the vacancy can heal by 0.9 eV. HSE06-D3(BJ) is less sure here.", "r²SCAN+rVV10": 5.34, "HSE06-D3(BJ)": 5.3, "rev-vdW-DF2": 3.3, "RPBE": 2.23, "ωB97M-V": 5.71}, {"member": "2", "note": "[surface] + 2 Zn(C₂H₅)₂ → [vacancy] + Ni(C₂H₅)₂ + 2 ZnF(C₂H₅). The Ni ion's spin changes, on which methods differ much. In r²SCAN+rVV10 the vacancy can heal by 0.9 eV. HSE06-D3(BJ) and rev-vdW-DF2 are less sure here. Its own record lists a doubt.", "r²SCAN+rVV10": 4.7, "HSE06-D3(BJ)": 4.8, "rev-vdW-DF2": 2.69, "RPBE": 1.78, "ωB97M-V": 5.26}], "agreement": {"margin": 0.03, "all methods but RPBE": {"on_each_member's_sign": {"agree": 2, "disagree": 0}, "on_each_pair's_order": {"agree": 1, "disagree": 0}}, "all methods": {"on_each_member's_sign": {"agree": 2, "disagree": 0}, "on_each_pair's_order": {"agree": 1, "disagree": 0}}, "HSE06-D3(BJ) against r²SCAN+rVV10": {"on_each_member's_sign": {"agree": 2, "disagree": 0}, "on_each_pair's_order": {"agree": 1, "disagree": 0}, "mean_difference": 0.03, "mean_absolute_difference_as_percent_of_the_mean_size": 1.4, "mean_absolute_difference_in_changes_between_members_as_percent_of_their_mean_size": 21.9}, "rev-vdW-DF2 against r²SCAN+rVV10": {"on_each_member's_sign": {"agree": 2, "disagree": 0}, "on_each_pair's_order": {"agree": 1, "disagree": 0}, "mean_difference": -2.03, "mean_absolute_difference_as_percent_of_the_mean_size": 40.3, "mean_absolute_difference_in_changes_between_members_as_percent_of_their_mean_size": 4.7}, "ωB97M-V against r²SCAN+rVV10": {"on_each_member's_sign": {"agree": 2, "disagree": 0}, "on_each_pair's_order": {"agree": 1, "disagree": 0}, "mean_difference": 0.465, "mean_absolute_difference_as_percent_of_the_mean_size": 9.3, "mean_absolute_difference_in_changes_between_members_as_percent_of_their_mean_size": 29.7}, "RPBE against r²SCAN+rVV10": {"on_each_member's_sign": {"agree": 2, "disagree": 0}, "on_each_pair's_order": {"agree": 1, "disagree": 0}, "mean_difference": -3.01, "mean_absolute_difference_as_percent_of_the_mean_size": 60.1, "mean_absolute_difference_in_changes_between_members_as_percent_of_their_mean_size": 29.7}}}]}